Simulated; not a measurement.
{"formula": "Ni14GaSb", "space_group": "P4/mmm", "property": "band gap", "method": {"name": "HSE06, without phonons or spin–orbit coupling", "program": "dft", "known_error": "In our tests HSE06 closed several narrow gaps, of up to 0.3 eV, and an optical one of 0.75 eV. A zero can also be false where the real crystal has a lower symmetry."}, "notes": ["The run keeps the crystal's symmetry, so it could miss a gap that needs orbitals or charges to order.", "The remaining notes are on the crystal's structure and ground state.", "r²SCAN can give a metal moments that are too large, or that the real one lacks, and can choose the wrong order."], "caution": "The crystal's structure or ground state is in some doubt; see the notes after the results.", "structure": {"cell": {"a": 5.039, "c": 7.063}, "sites": [["Ni", "1a", 0, 0, 0], ["Ni", "1c", 0.5, 0.5, 0], ["Ni", "2e", 0, 0.5, 0.5], ["Ni", "2f", 0, 0.5, 0], ["Ni", "8r", 0.2463, 0.2463, 0.2383], ["Ga", "1b", 0, 0, 0.5], ["Sb", "1d", 0.5, 0.5, 0.5]], "relaxed_in": "r²SCAN", "starting_structure": "a calculated one from the Alexandria database"}, "values": {"band_gap_eV": 0.0}, "ground_state": {"method": "r²SCAN", "program": "dft", "energy_above_hull_meV_per_atom": 42, "band_gap_eV": 0.0, "band_gap_with_spin_orbit_eV": 0.0, "magnetic_order": "ferromagnetic", "kind_of_order_is_decided_in_this_method": false}, "notes_on_the_results": {"notes": ["Neither spin has a gap at the Fermi level in HSE06.", "The remaining notes are on the crystal's structure and ground state.", "The magnetic order is undecided, since the lowest states are too close to rank with confidence."]}, "run_times": {"this_property": ["HSE06 single point with band energies (16 atoms, 108 k-points, bands at 12 k-points, spin-polarised): 77 s on 16 vCPUs (AMD EPYC).", "HSE06 single point, with its SCF unconverged, 2 runs (16 atoms, 108 k-points, spin-polarised): 2.6 to 2.7 min each on 16 vCPUs.", "Together these used 1.8 vCPU-hours."]}}